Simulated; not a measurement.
{"formula": "KAgPuCl6", "space_group": "P-31c", "property": "Bader charges", "method": {"name": "r²SCAN+U (U = 1 eV on Pu), with Bader's analysis of the density", "program": "our DFT code", "known_error": "In our tests on over 100 crystals, our DFT code's and VASP's mean charges of an element differed by 0.01 e in the median, and by about 0.3 e at most, in perchlorates, where our DFT code's match a calculation with all the electrons."}, "notes": ["A Bader charge is not an oxidation state: in a salt it's usually smaller, and in an alloy it also counts how the atoms share the space.", "Our own script averages the atoms' charges, and gives any maximum of the density on a bond between two like atoms of a non-metal or metalloid to those atoms.", "The values leave out spin–orbit coupling.", "The remaining notes are on the crystal's structure and ground state.", "An order of f orbitals can distort a crystal far more here than it really does.", "r²SCAN+U can choose the wrong magnetic order, or give one to a crystal that really has none."], "caution": "The crystal's structure or ground state is in some doubt; see the notes after the results.", "values": {"mean_charges_e": {"K": 0.89, "Ag": 0.65, "Pu": 2.31, "Cl": -0.64}, "mean_basin_volumes_Å3": {"K": 22.4, "Ag": 19.7, "Pu": 18.1, "Cl": 34.5}}, "structure": {"cell": {"a": 6.904, "c": 13.748}, "sites": [["K", "2b", 0, 0, 0], ["Ag", "2c", "1/3", "2/3", 0.25], ["Pu", "2d", "2/3", "1/3", 0.25], ["Cl", "12i", 0.0153, 0.3661, 0.6401]], "relaxed_in": "r²SCAN+U (U = 1 eV on Pu)", "starting_structure": "a calculated one from the Alexandria database"}, "ground_state": {"method": "r²SCAN+U", "program": "our DFT code", "energy_above_hull_meV_per_atom": 9, "magnetic_order": "ferromagnetic", "kind_of_order_is_decided_in_this_method": false}, "notes_on_the_results": {"notes": ["The basins leave out 6% of the cell, where the density is under 0.001 electrons per bohr³.", "The remaining notes are on the crystal's structure and ground state.", "The ground state's moments on plutonium are the spins alone, without the orbital moments that spin–orbit coupling brings. The real moments on plutonium, and their order, may be quite different, or they may vanish.", "The magnetic order is undecided, since the lowest states are too close to rank with confidence.", "An order of the f orbitals strains the crystal by up to 1.3% and shifts atoms by up to 0.05 Å, which is averaged out in the structure that is given."]}, "run_times": {"this_property": ["Our DFT code, r²SCAN+U single point with Bader charges (18 atoms, 75 k-points, spin-polarised): 94 s on 16 vCPUs (Intel Xeon)."]}}